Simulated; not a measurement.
{"material": "amorphous SiO₂/largely crystalline HfO₂ with an oxide layer of 75% Mo and 25% V", "family": "dipole layers between amorphous silica and largely crystalline hafnia", "design": {"dopant": "V", "codopant": "Mo", "share": 75}, "added_cations_1e14_per_cm2": {"Mo": 5.44, "V": 1.81}, "method": "Learned potentials made this structure. NEP89 quenched the two films, and PET-MAD relaxed them, and then, with every mass set to 25 u, melted the middle of the stack at 5000 K, held it at 3200 K for 4.5 ps, cooled it to 1400 K in 9 ps and then to 100 K, and relaxed it. r²SCAN at 500 eV (PAW, Γ point, dipole correction) then relaxed it for up to 12 steps, towards 0.12 eV/Å. Atoms tagged 0 stayed where the potentials put them, and those tagged 2 moved as one body. The undoped stacks' and crystalline oxides' values were calculated beforehand in the DFT code, with the same PAW files. A threshold shift is the vacuum step of a blank, which is the same stack with a layer of HfO₂, less this stack's.", "check_against_measurements": "This method missed its check: for six elements, differences between mean shifts were 0.32 V off, where 0.25 was allowed and predicting no change gives 0.44. That supports a large change's direction, and not its size. The other quantities are unchecked. No measured shift was compared for Mo. No measured shift was compared for V.", "limits": "There is no silicon channel, gate metal or fixed charge, and the layer was put at the interface by hand. The potentials have no explicit long-range electrostatics. PET-MAD's energies favour large dipoles more than r²SCAN's do, so it probably exaggerates differences between layers. The slab's free faces can set its gap. The melt's height is fixed by an assumed volume for each oxide, which the added thickness mostly repeats.", "note": "This is one small glass. Its step scatters from glass to glass by 0.6 to 1.2 V, depending on the layer, so only the mean of many is a prediction. A state's shares are as the DFT code divides it among the atoms, and another division would give other shares.", "zero_of_the_shifts": "The blank only adds HfO₂ to HfO₂, which should shift nothing, yet its vacuum step lies 0.26 ± 0.05 V from that of the stack with no layer, for an unknown cause. So the zero of these shifts is unsure by about that much, and those from the blank were mostly more negative than the measured ones. This layer's mean shift is negative from the blank and positive from the stack with no layer, so the calculation doesn't show which way it moves a threshold.", "threshold_shift_of_all_cells_V": {"mean": -0.216, "standard_error": 0.086, "cells": 121, "mean_from_the_stack_with_no_layer": 0.033}, "r2SCAN": {"vacuum_step_hafnia_less_silica_eV": -0.613, "slab_gap_eV": 1.717, "highest_filled_state_shares": {"O": 0.95, "Si": 0.0, "Hf": 0.05, "Mo": 0.0, "V": 0.0}, "lowest_empty_state_shares": {"O": 0.38, "Si": 0.0, "Hf": 0.04, "Mo": 0.53, "V": 0.05}, "threshold_shift_V": -0.677, "largest_force_left_eV_per_angstrom": 0.072, "dopants": {"Mo": {"effective_coordination_number": 4.27, "oxygen_bond_angstrom": 1.798, "share_of_its_oxygens_on_Si": 0.0, "share_of_its_oxygens_on_Hf": 0.68}, "V": {"effective_coordination_number": 3.77, "oxygen_bond_angstrom": 1.707, "share_of_its_oxygens_on_Si": 0.14, "share_of_its_oxygens_on_Hf": 0.57}}, "Si_O_Si_bridges": 47, "oxygens_on_one_Si": 2, "O_O_bonds": 0}, "structure_from_the_learned_potentials": {"cell_angstrom": [10.5, 10.5, 31.0], "elements": "O Si O Si O O O Si Si Si Si O O O O O O O Si O O O O O O O O Si Si O O O Si Si Si Si O O O O O Si O Si Si O O Si O O O Si Si Si O O Si O O O O O O O O O O Si Si O O Si O O O Hf Hf O O O O Hf Hf O O Hf O O O Hf Hf O Hf O O O O O O Hf Hf Hf O Hf Hf O O O O O O O O O Hf Hf Hf O O O O Hf Hf O O O Hf O O Hf O Hf Hf O Hf O O O O Hf O O O O O Mo O V O O O O Mo Mo O O O Mo O O O O O V O O O O O Mo O O O O Mo", "tags": "0001110010001000011100110010001011000011000011100001111111001111101111101221112211222212211111211122221112111111111222212222221111212121221222221111111111111111111111111111111", "positions_angstrom": [[5.39, 8.342, 5.959], [2.246, 3.444, 6.043], [2.34, 6.485, 8.027], [2.354, 8.996, 11.655], [9.036, 5.304, 10.736], [6.2, 9.294, 12.728], [1.194, 2.421, 5.325], [0.856, 8.887, 6.541], [7.706, 4.617, 10.17], [4.861, 2.137, 6.657], [2.404, 6.354, 6.398], [0.125, 1.775, 7.65], [9.746, 9.366, 10.401], [1.341, 10.381, 6.104], [5.27, 7.155, 8.274], [6.27, 3.005, 6.669], [5.158, 4.375, 8.518], [3.268, 4.011, 10.185], [1.719, 1.32, 11.266], [5.386, 6.732, 12.74], [3.773, 2.955, 5.75], [7.704, 4.504, 8.553], [0.232, 0.944, 11.776], [5.658, 3.914, 12.596], [3.962, 6.274, 6.029], [1.108, 8.76, 8.139], [2.341, 8.037, 10.338], [6.443, 4.4, 7.522], [5.823, 9.786, 6.572], [7.312, 9.922, 5.984], [7.399, 10.445, 10.547], [1.628, 7.661, 5.803], [6.26, 5.43, 12.377], [6.263, 2.676, 11.703], [0.986, 2.712, 8.63], [5.941, 8.342, 9.13], [6.418, 5.698, 6.53], [5.719, 9.681, 8.201], [0.883, 9.015, 12.382], [2.912, 5.01, 12.873], [4.353, 1.982, 8.208], [0.433, 1.247, 6.147], [5.031, 0.62, 6.099], [8.786, 10.09, 6.536], [10.124, 9.938, 11.886], [5.208, 8.361, 10.554], [3.574, 8.52, 12.595], [1.553, 7.498, 9.04], [9.752, 8.802, 6.273], [9.444, 0.815, 5.684], [1.853, 4.984, 5.708], [2.538, 4.056, 11.636], [0.029, 5.188, 10.231], [5.113, 8.222, 12.168], [0.422, 4.586, 14.447], [1.67, 1.793, 9.732], [7.244, 10.408, 12.177], [7.588, 3.164, 10.887], [0.121, 3.906, 9.277], [8.699, 10.322, 8.152], [7.565, 8.201, 9.284], [6.507, 5.54, 10.757], [7.639, 5.449, 13.184], [0.327, 6.604, 9.564], [2.682, 0.036, 11.276], [2.088, 3.343, 7.642], [2.316, 2.537, 12.141], [8.383, 9.591, 9.554], [4.436, 3.171, 9.35], [2.389, 7.979, 17.146], [5.172, 2.362, 10.551], [5.295, 6.881, 6.672], [1.134, 0.342, 17.479], [7.787, 0.579, 25.671], [7.459, 9.329, 23.857], [1.108, 9.059, 18.424], [7.456, 7.587, 20.33], [0.16, 7.846, 19.729], [10.228, 0.584, 25.62], [4.93, 9.335, 23.661], [0.661, 5.158, 19.673], [9.004, 5.748, 14.499], [1.097, 4.079, 24.146], [2.536, 4.078, 25.673], [4.977, 7.584, 25.619], [8.933, 5.829, 25.246], [6.402, 0.748, 21.896], [7.787, 4.079, 25.675], [2.21, 2.329, 23.858], [10.148, 2.416, 21.591], [10.169, 6.018, 21.384], [5.513, 3.609, 17.625], [7.368, 4.19, 20.115], [3.803, 0.394, 21.506], [2.537, 0.578, 25.672], [3.144, 2.919, 21.184], [8.335, 4.074, 15.481], [0.188, 10.312, 19.737], [7.459, 2.33, 23.859], [3.682, 5.828, 25.247], [3.682, 9.328, 25.246], [6.347, 4.08, 24.148], [6.273, 7.39, 22.005], [4.916, 5.999, 21.602], [10.194, 9.152, 21.387], [2.209, 9.329, 23.858], [5.682, 9.118, 20.134], [9.187, 6.26, 16.649], [8.283, 9.488, 20.418], [9.981, 8.783, 16.987], [8.847, 7.488, 21.772], [5.824, 4.118, 21.979], [7.365, 9.604, 16.107], [8.859, 4.14, 21.496], [4.993, 2.191, 21.617], [1.096, 0.579, 24.147], [8.933, 2.33, 25.248], [10.228, 4.084, 25.617], [10.182, 2.336, 23.662], [0.882, 7.557, 22.075], [7.788, 7.579, 25.672], [1.097, 7.579, 24.144], [8.932, 9.329, 25.247], [2.537, 7.578, 25.67], [10.181, 9.338, 23.661], [10.18, 5.838, 23.661], [10.405, 1.384, 18.512], [8.153, 3.906, 18.343], [6.148, 2.495, 20.008], [7.175, 0.608, 20.009], [2.209, 5.828, 23.858], [9.79, 5.033, 18.107], [6.346, 7.579, 24.146], [0.809, 2.57, 19.912], [6.346, 0.578, 24.146], [6.143, 5.842, 19.997], [7.46, 5.828, 23.86], [10.228, 7.584, 25.617], [2.917, 9.226, 19.479], [3.682, 2.328, 25.248], [4.932, 2.335, 23.664], [4.977, 4.083, 25.619], [4.978, 0.581, 25.618], [4.93, 5.838, 23.663], [10.377, 6.57, 13.106], [2.144, 4.056, 20.234], [4.697, 10.488, 15.832], [1.246, 5.655, 13.502], [8.743, 10.037, 12.743], [8.788, 1.738, 20.291], [0.96, 4.16, 21.946], [3.684, 7.766, 21.688], [3.942, 3.879, 17.081], [8.422, 8.094, 16.625], [3.213, 5.456, 20.493], [6.661, 1.373, 12.582], [6.774, 1.935, 15.857], [4.044, 9.266, 20.83], [1.045, 4.817, 11.461], [7.482, 7.815, 18.098], [0.441, 0.579, 22.08], [8.157, 7.55, 14.897], [1.192, 5.563, 17.061], [2.337, 6.522, 16.364], [9.424, 1.597, 15.065], [5.933, 0.411, 18.319], [1.982, 6.772, 14.678], [10.242, 3.133, 17.255], [3.887, 5.66, 16.513], [8.663, 2.483, 16.259], [2.76, 3.616, 18.528], [8.72, 5.977, 19.718], [3.62, 2.797, 15.835], [8.527, 1.151, 17.694], [6.157, 0.39, 16.551]]}, "structure_after_r2SCAN": {"cell_angstrom": [10.5, 10.5, 31.0], "elements": "O Si O Si O O O Si Si Si Si O O O O O O O Si O O O O O O O O Si Si O O O Si Si Si Si O O O O O Si O Si Si O O Si O O O Si Si Si O O Si O O O O O O O O O O Si Si O O Si O O O Hf Hf O O O O Hf Hf O O Hf O O O Hf Hf O Hf O O O O O O Hf Hf Hf O Hf Hf O O O O O O O O O Hf Hf Hf O O O O Hf Hf O O O Hf O O Hf O Hf Hf O Hf O O O O Hf O O O O O Mo O V O O O O Mo Mo O O O Mo O O O O O V O O O O O Mo O O O O Mo", "tags": "0001110010001000011100110010001011000011000011100001111111001111101111101221112211222212211111211122221112111111111222212222221111212121221222221111111111111111111111111111111", "positions_angstrom": [[5.39, 8.342, 5.959], [2.246, 3.444, 6.043], [2.34, 6.485, 8.027], [2.394, 8.983, 11.641], [9.081, 5.28, 10.762], [6.231, 9.281, 12.729], [1.194, 2.421, 5.325], [0.856, 8.887, 6.541], [7.755, 4.602, 10.175], [4.861, 2.137, 6.657], [2.404, 6.354, 6.398], [0.125, 1.775, 7.65], [9.758, 9.336, 10.39], [1.341, 10.381, 6.104], [5.27, 7.155, 8.274], [6.27, 3.005, 6.669], [5.158, 4.375, 8.518], [3.274, 3.984, 10.161], [1.743, 1.305, 11.256], [5.472, 6.722, 12.782], [3.773, 2.955, 5.75], [7.704, 4.504, 8.553], [0.256, 0.916, 11.753], [5.821, 3.908, 12.665], [3.962, 6.274, 6.029], [1.108, 8.76, 8.139], [2.371, 8.033, 10.32], [6.443, 4.4, 7.522], [5.823, 9.786, 6.572], [7.312, 9.922, 5.984], [7.417, 10.423, 10.546], [1.628, 7.661, 5.803], [6.4, 5.437, 12.463], [6.335, 2.675, 11.719], [0.986, 2.712, 8.63], [5.941, 8.342, 9.13], [6.418, 5.698, 6.53], [5.719, 9.681, 8.201], [0.919, 8.996, 12.358], [3.038, 4.985, 12.826], [4.353, 1.982, 8.208], [0.433, 1.247, 6.147], [5.031, 0.62, 6.099], [8.786, 10.09, 6.536], [10.153, 9.909, 11.871], [5.24, 8.33, 10.565], [3.609, 8.485, 12.578], [1.553, 7.498, 9.04], [9.752, 8.802, 6.273], [9.444, 0.815, 5.684], [1.853, 4.984, 5.708], [2.568, 4.032, 11.618], [0.073, 5.175, 10.255], [5.159, 8.191, 12.18], [0.744, 4.637, 14.576], [1.676, 1.79, 9.726], [7.278, 10.388, 12.177], [7.647, 3.136, 10.867], [0.121, 3.906, 9.277], [8.699, 10.322, 8.152], [7.568, 8.194, 9.258], [6.597, 5.53, 10.83], [7.757, 5.508, 13.321], [0.345, 6.598, 9.586], [2.714, 0.023, 11.261], [2.088, 3.343, 7.642], [2.336, 2.52, 12.135], [8.394, 9.574, 9.548], [4.461, 3.162, 9.356], [2.963, 8.128, 17.068], [5.213, 2.402, 10.578], [5.295, 6.881, 6.672], [1.76, 0.421, 17.56], [8.551, 0.697, 25.83], [8.223, 9.447, 24.017], [1.767, 9.138, 18.509], [8.187, 7.701, 20.519], [0.898, 7.924, 19.878], [10.992, 0.702, 25.779], [5.694, 9.453, 23.821], [1.369, 5.233, 19.784], [9.223, 5.788, 14.57], [1.86, 4.196, 24.306], [3.3, 4.195, 25.832], [5.741, 7.701, 25.779], [9.697, 5.947, 25.406], [7.145, 0.86, 22.059], [8.551, 4.196, 25.834], [2.974, 2.446, 24.018], [10.925, 2.519, 21.738], [10.939, 6.153, 21.518], [6.155, 3.832, 17.613], [8.1, 4.308, 20.337], [4.58, 0.49, 21.502], [3.301, 0.696, 25.832], [3.908, 3.012, 21.253], [8.781, 4.119, 15.646], [0.917, 10.401, 19.852], [8.223, 2.448, 24.019], [4.445, 5.946, 25.407], [4.446, 9.445, 25.406], [7.11, 4.198, 24.307], [7.014, 7.502, 22.172], [5.644, 6.119, 21.771], [10.952, 9.264, 21.534], [2.973, 9.447, 24.017], [6.437, 9.177, 20.228], [9.723, 6.281, 16.746], [9.027, 9.594, 20.567], [10.594, 8.779, 17.138], [9.609, 7.602, 21.936], [6.582, 4.234, 22.138], [8.004, 9.661, 16.319], [9.646, 4.252, 21.651], [5.726, 2.308, 21.774], [1.86, 0.697, 24.306], [9.697, 2.447, 25.407], [10.992, 4.202, 25.776], [10.946, 2.454, 23.822], [1.651, 7.678, 22.215], [8.552, 7.696, 25.831], [1.861, 7.697, 24.304], [9.696, 9.446, 25.406], [3.301, 7.695, 25.83], [10.945, 9.456, 23.82], [10.944, 5.956, 23.82], [11.114, 1.491, 18.654], [8.858, 3.982, 18.552], [6.898, 2.614, 20.181], [7.916, 0.722, 20.193], [2.973, 5.945, 24.017], [10.435, 5.147, 18.262], [7.11, 7.697, 24.306], [1.56, 2.658, 20.042], [7.11, 0.696, 24.305], [6.864, 5.951, 20.176], [8.223, 5.946, 24.02], [10.992, 7.702, 25.777], [3.644, 9.275, 19.462], [4.446, 2.446, 25.408], [5.696, 2.452, 23.823], [5.741, 4.201, 25.779], [5.742, 0.698, 25.778], [5.694, 5.955, 23.822], [10.572, 6.558, 13.18], [2.87, 4.179, 20.375], [5.332, 10.605, 16.104], [1.491, 5.697, 13.582], [8.778, 10.016, 12.736], [9.555, 1.818, 20.458], [1.751, 4.271, 22.083], [4.45, 7.919, 21.767], [4.561, 4.065, 17.124], [9.016, 8.106, 16.797], [3.93, 5.575, 20.688], [6.714, 1.358, 12.577], [7.44, 1.979, 16.015], [4.769, 9.364, 20.82], [1.099, 4.805, 11.466], [8.133, 7.866, 18.293], [1.214, 0.688, 22.218], [8.536, 7.574, 15.082], [1.776, 5.722, 17.155], [2.861, 6.653, 16.336], [10.099, 1.734, 15.158], [6.638, 0.562, 18.535], [2.295, 6.827, 14.679], [10.904, 3.25, 17.351], [4.422, 5.806, 16.415], [9.348, 2.572, 16.391], [3.472, 3.818, 18.635], [9.44, 6.092, 19.88], [4.224, 2.919, 15.94], [9.238, 1.25, 17.81], [6.828, 0.473, 16.765]]}, "run_times": ["melt and quench of 2 cells with the learned potential PET-MAD, 64 runs (175 atoms): 3,344 to 6,126 s each on 4 vCPUs (AMD EPYC, Intel Xeon).", "r²SCAN relaxation, 128 runs (175 atoms): 108 to 1,922 s each on 16 vCPUs (AMD EPYC, Intel Xeon).", "HSE06 single point, 3 runs (175 atoms): 608 to 1,364 s each on 16 vCPUs (AMD EPYC, Intel Xeon)."]}